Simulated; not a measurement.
{"title": "Cl₂ breaking the Si–O back bond of (*O)₃SiF, on amorphous SiO₂ with 4.1 F per nm², at site 1", "sort": "cleavage of a back bond", "process": "chemical etching, by neutral molecules or atoms in a vacuum, with no ions, light or solvent", "equation": "(*O)₃SiF + Cl₂(g) → (*O)₂SiClF + *OCl", "notation": "A star marks an atom that is bound to the rest of the solid, a dot a dangling bond, and (g) one molecule or atom in the gas.", "surface": "amorphous SiO₂ with 4.1 F per nm². The values are those of this slab's site 1 alone, and a glass's other sites can differ widely, even with the same formula.", "molecules": ["Cl₂, chlorine"], "series": [{"series": "A molecule breaks one of a surface atom's bonds (the proton's relay: none; the surface: amorphous SiO₂ with 4.1 F per nm²; the site: 1; the bond: to *O (a back bond); the atom's end groups: F; the atom's bonds to the solid: 3)", "what_changes": "the etchant", "here": "Cl₂"}, {"series": "A molecule breaks one of a surface atom's bonds (the etchant: Cl₂; the proton's relay: none; the atom's end groups: F; the atom's bonds to the solid: 3; the kind of bond: one to the solid)", "what_changes": "the surface and its site", "here": "amorphous SiO₂ with 4.1 F per nm²; site 1; (*O)₃SiF; bond to *O (a back bond)"}, {"series": "A molecule breaks one of a surface atom's bonds (the etchant: Cl₂; the proton's relay: none; the surface: amorphous SiO₂ with 4.1 F per nm²; the site: 1; the atom's end groups at first: F; the kind of bond: one to the solid; the earlier steps' gas: HF)", "what_changes": "the number of earlier steps on that atom", "here": "0, (*O)₃SiF, bond to *O (a back bond)"}], "method": {"slab": "The slab was cut from a glass that the learned potential PET-MAD-S 1.6 quenched from the melt, and that r²SCAN+rVV10 relaxed to zero stress. Its lower part is held, and the cut bonds there are capped with H or OH. That potential chose which silanols to condense, and annealed the top, and r²SCAN+rVV10 then chose among several forms. F took the place of every silanol's OH, and one Si bears two. For this record DFT relaxed all but the 34 held atoms of the slab's 95 (Si₂₉H₆O₅₄F₆), in a periodic cell of 12.05 by 12.04 Å at 91° (1.45 nm²) that is 25 Å high.", "dft": "Plane-wave PAW DFT, with a cutoff of 570 eV (around which the plane waves fade out), the Γ point alone, Gaussian smearing of 0.01 eV and a dipole correction. Each gas is one molecule in a box, at the same cutoff. Structures were converged on r²SCAN+rVV10's own forces, to 0.03 eV/Å unless a doubt says otherwise, by our optimiser, in which a learned potential only chooses the next point. Each energy is then a single point with a search for lower electronic states, magnetic ones included. The values in HSE06-D3(BJ), rev-vdW-DF2, RPBE and ωB97M-V are such single points on r²SCAN+rVV10's structures, and not those methods' own minima or saddles. RPBE has no dispersion term, so can put a state that dispersion binds, as it does a large adsorbed molecule, far too high.", "search": "Paths were searched with the potential PET-MAD (PET-MAD-S 1.6, learned from r²SCAN without spin), with D3(BJ) added. From 3 choices of reacting atoms it relaxed 112 poses with the bonds half made, tried to climb from 16 of them to saddles, and drove the bonds from 10 other starts, and found 19 paths, repeats included. 4 of the lowest paths were then tried in DFT. The record gives one that runs downhill from the gas if there is one, and otherwise the lowest, preferring those without side reactions. Each saddle has a negative curvature in DFT, and was followed down on both sides. A lower path, or another reaction altogether, may exist. Any barrier between the gas and the path's start wasn't searched for in DFT. Beside those counts, a second search from 40 new starts, with another learned potential, offered DFT no further path. Paths that begin after some other reaction were refused. The lowest product was also sought by a second search, from new starts.", "clusters": "A value “on a cluster” is the slab's in ωB97M-V, plus the named method's less ωB97M-V's on H5Cl2FO3Si2, which is cut from each structure around the reacting atoms, with H on its 5 cut bonds. A gas is its own cluster. Those runs are the DFT code's, all-electron and scalar-relativistic, with the functionals in x2c-TZVPPall with added diffuse functions, and with no counterpoise correction. CCSD(T) is on restricted Hartree–Fock orbitals, with a frozen core and frozen natural orbitals, in x2c-TZVPPall, and MP2 adds the step to x2c-QZVPPall with diffuse functions, without extrapolating. Whatever the cluster leaves out, such as most of a molecule's binding by dispersion, stays the hybrid's. As a test of the cut, the change from r²SCAN+rVV10 to ωB97M-V in the reaction energy differs by 0.01 eV between cluster and slab, or 2% of that value. The lowest product has a cluster of its own, around its reacting atoms and any other changed bonds, which is cut from the surface before the step too. No test of that cut is given.", "zero_point_terms": "They are harmonic, from the vibrations of 8 atoms at and around the reacting bonds, with all the others held.", "warnings": "The optimiser's points go through the program's interface for dynamics, which can warn of a trajectory's energy whenever the search jumps to an unrelated structure. A real change of electronic state at a given structure shows against its single point, and is then listed as a doubt."}, "known_errors": ["Where 17 saddles from the same search were set against experiments, mostly for small molecules on silicon and metals, r²SCAN+rVV10's energy from the gas was off by 0.38 eV on average (70% of their mean size), and too low in 16. Against seven measured activation energies of eliminations from silanes, halodisilanes and germanes in the gas, r²SCAN+rVV10 with zero-point terms was off by 0.18 eV on average (8%), and missed our mark on the changes between like reactions (0.28 eV off, or about 100% of their mean size). On those molecules ωB97M-V (7%) and CCSD(T) (5%) met our marks. The highest step of one atom's removal didn't predict the measured activation energies of eight whole etches of Si and SiO₂, and missed our mark. Three of those, all by halogens or their atoms, had a stage for which no path to a stable product was found, and the other five were off by 0.8 eV on average (about 80%).", "In a random 44 steps with a whole barrier, a harder search from another seed moved that by a mean 0.04 eV (3%), and lowered no highest saddle by over 0.05 eV, but in two it found only a barrier 0.3 or 0.5 eV (5 or 48%) higher. Of eight with a partial or stray path, it lowered one by 1.05 eV (75% of those barriers' mean). Of 11 with no barrier, it gave a saddle in one. ", "Energies are electronic ones, extrapolated to no smearing, with no zero-point, thermal or entropy terms and no spin–orbit coupling. They hold for this slab and coverage, and the slab's size wasn't varied for this case."], "doubts": ["In this step both of the molecule's halves form new bonds. A step in which one atom is taken and the rest escapes as a radical wasn't searched, and may be easier.", "Some of these results are doubtful; see the notes after them."], "reacting_bonds": {"mechanism_searched": "The reacting Si atom gains Cl, and the O atom from which it parts gains Cl.", "site_and_mechanism": "directly", "bonds_to_form": ["Si74–Cl96", "O78–Cl97"], "bonds_to_break": ["Cl96–Cl97", "Si74–O78"]}, "outcome": "One saddle was found on the path.", "values": [{"quantity": "barrier", "definition": "The energy of the saddle less that of the adsorbed complex. The path itself starts 0.16 eV above the latter, and no barrier between those two was calculated.", "eV": {"r²SCAN+rVV10": 3.35, "CCSD(T) on a cluster": null, "HSE06-D3(BJ)": 3.75, "rev-vdW-DF2": 3.25, "RPBE": 3.1, "ωB97M-V": 4.03}, "agreement": "The slab's 4 methods with dispersion span 0.78 eV, or 23% of r²SCAN+rVV10's value.", "zero_point_term_to_add_eV": {"r²SCAN+rVV10": -0.05}}, {"quantity": "saddle's energy from the gas", "definition": "The energy of the saddle less that of the reactants apart. It's negative where the saddle lies below the gas's level.", "eV": {"r²SCAN+rVV10": 2.98, "CCSD(T) on a cluster": null, "HSE06-D3(BJ)": 3.36, "rev-vdW-DF2": 2.95, "RPBE": 3.48, "ωB97M-V": 3.65}, "agreement": "The slab's 4 methods with dispersion agree on the sign, and span 0.70 eV, or 23% of r²SCAN+rVV10's value. RPBE, without dispersion, has the same sign as r²SCAN+rVV10.", "zero_point_term_to_add_eV": {"r²SCAN+rVV10": -0.03}}, {"quantity": "reverse barrier", "definition": "The energy of the saddle less that of the path's end.", "eV": {"r²SCAN+rVV10": 2.7, "CCSD(T) on a cluster": null, "HSE06-D3(BJ)": 3.15, "rev-vdW-DF2": 2.69, "RPBE": 3.12, "ωB97M-V": 3.34}, "agreement": "The slab's 4 methods with dispersion span 0.65 eV, or 24% of r²SCAN+rVV10's value.", "zero_point_term_to_add_eV": {"r²SCAN+rVV10": -0.03}}, {"quantity": "largest rise", "definition": "Each method's own largest rise from one state to a later one, between the reactants and the products, among the states that it calculated. In r²SCAN+rVV10 it's from the adsorbed complex to the saddle.", "eV": {"r²SCAN+rVV10": 3.35, "CCSD(T) on a cluster": null, "HSE06-D3(BJ)": 3.75, "rev-vdW-DF2": 3.25, "RPBE": 3.48, "ωB97M-V": 4.03}, "agreement": "The slab's 4 methods with dispersion span 0.78 eV, or 23% of r²SCAN+rVV10's value.", "zero_point_term_to_add_eV": {"r²SCAN+rVV10": -0.05}}, {"quantity": "adsorption energy", "definition": "The energy of the adsorbed complex less that of the reactants apart. It's negative where the gas binds, before it reacts. Only places near the reacting sites were searched.", "eV": {"r²SCAN+rVV10": -0.37, "CCSD(T) on a cluster": -0.36, "HSE06-D3(BJ)": -0.39, "rev-vdW-DF2": -0.3, "RPBE": 0.38, "ωB97M-V": -0.38}, "agreement": "The slab's 4 methods with dispersion agree on the sign, and span 0.09 eV, or 24% of r²SCAN+rVV10's value. RPBE, without dispersion, has the opposite sign to r²SCAN+rVV10.", "zero_point_term_to_add_eV": {"r²SCAN+rVV10": 0.02}}, {"quantity": "reaction energy", "definition": "The energy of the path's end less that of the reactants apart. It's negative where the step releases energy. The product is the minimum in which this path ends, and may not be the lowest.", "eV": {"r²SCAN+rVV10": 0.28, "CCSD(T) on a cluster": 0.38, "HSE06-D3(BJ)": 0.21, "rev-vdW-DF2": 0.25, "RPBE": 0.37, "ωB97M-V": 0.3}, "agreement": "The slab's 4 methods with dispersion agree on the sign, and span 0.09 eV, or 32% of r²SCAN+rVV10's value. RPBE, without dispersion, has the same sign as r²SCAN+rVV10.", "zero_point_term_to_add_eV": {"r²SCAN+rVV10": 0.0}}, {"quantity": "reaction energy to the lowest product found", "definition": "The same equation's energy, to the lowest product of a separate search over sites and conformers, which a learned potential proposed and DFT relaxed. No path to that product was calculated. This case's series take this value. Its route or site: directly. In it O63 is bonded to Si48 and Cl97; Si74 is bonded to F94, O78, O77 and Cl96; Cl96 is bonded to Si74; Cl97 is bonded to O63.", "eV": {"r²SCAN+rVV10": 0.1, "CCSD(T) on a cluster": 0.17, "HSE06-D3(BJ)": 0.06, "rev-vdW-DF2": 0.07, "RPBE": 0.31, "ωB97M-V": 0.12}, "agreement": "The slab's 4 methods with dispersion agree on the sign, and span 0.06 eV. RPBE, without dispersion, has the same sign as r²SCAN+rVV10."}], "rate_constants": {"about": "log₁₀ of rates in s⁻¹ over one saddle at one site, by harmonic transition-state theory. Each takes its method's energies, and r²SCAN+rVV10's quantum vibrations of the atoms that the zero-point terms cover, with those under 50 cm⁻¹ raised to that. The spread is that of the methods with dispersion. It isn't the whole error, since tunnelling, other paths, anharmonic motion and the other atoms' entropy are left out. None is given where a barrier is too low for the theory, or from a molecule that the method binds by under 3kT. They haven't been checked against measurements, and aren't rates of growth or etching.", "tables": [{"of": "From the gas over the saddle. It's for a free site and an ideal gas at 1 Torr, and holds while adsorbed molecules mostly desorb again. None is given where they would mostly fill the site.", "rates": [{"celsius": 25, "log10_per_second": {"r²SCAN+rVV10": -48.4, "HSE06-D3(BJ)": -54.8, "rev-vdW-DF2": -47.9, "RPBE": -56.9, "ωB97M-V": -59.7}, "spread_in_decades": 11.8}, {"celsius": 250, "log10_per_second": {"r²SCAN+rVV10": -26.7, "HSE06-D3(BJ)": -30.3, "rev-vdW-DF2": -26.3, "RPBE": -31.5, "ωB97M-V": -33.1}, "spread_in_decades": 6.8}, {"celsius": 600, "log10_per_second": {"r²SCAN+rVV10": -14.9, "HSE06-D3(BJ)": -17.1, "rev-vdW-DF2": -14.7, "RPBE": -17.8, "ωB97M-V": -18.8}, "spread_in_decades": 4.1}]}, {"of": "From the adsorbed complex over the saddle. The molecule can desorb instead, so this doesn't rank gases by how readily they react.", "rates": [{"celsius": 25, "log10_per_second": {"r²SCAN+rVV10": -44.1, "HSE06-D3(BJ)": -50.9, "rev-vdW-DF2": -42.5, "RPBE": null, "ωB97M-V": -55.6}, "spread_in_decades": 13.1}, {"celsius": 250, "log10_per_second": {"r²SCAN+rVV10": -20.1, "HSE06-D3(BJ)": -23.9, "rev-vdW-DF2": -19.1, "RPBE": null, "ωB97M-V": -26.6}, "spread_in_decades": 7.5}, {"celsius": 600, "log10_per_second": {"r²SCAN+rVV10": -7.2, "HSE06-D3(BJ)": -9.6, "rev-vdW-DF2": -6.7, "RPBE": null, "ωB97M-V": -11.2}, "spread_in_decades": 4.5}]}, {"of": "Backwards from the path's end over the saddle.", "rates": [{"celsius": 25, "log10_per_second": {"r²SCAN+rVV10": -33.4, "HSE06-D3(BJ)": -41.0, "rev-vdW-DF2": -33.3, "RPBE": -40.5, "ωB97M-V": -44.3}, "spread_in_decades": 11.0}, {"celsius": 250, "log10_per_second": {"r²SCAN+rVV10": -14.0, "HSE06-D3(BJ)": -18.3, "rev-vdW-DF2": -13.9, "RPBE": -18.0, "ωB97M-V": -20.2}, "spread_in_decades": 6.3}, {"celsius": 600, "log10_per_second": {"r²SCAN+rVV10": -3.6, "HSE06-D3(BJ)": -6.2, "rev-vdW-DF2": -3.6, "RPBE": -6.0, "ωB97M-V": -7.3}, "spread_in_decades": 3.7}]}]}, "notes": ["CCSD(T) on a cluster gave no energy for the saddle. A closed shell or a doublet on the cluster can't stand for the slab's spin."], "states": {"about": "All of these are r²SCAN+rVV10's, unless a key names another method. An atom's number is its place in the cell, and a bonded neighbour is any atom within about 1.3 times the sum of the covalent radii, which at a saddle can be a mere contact. Energies count from the surface before the step, with any arriving gas far away. An imaginary wavenumber is from DFT's curvature along a direction that the optimiser's model gave, so its size is a lower limit. Atoms' moments are Hirshfeld's. A slab's gap and edges are those of the whole thin slab at its k-points, surface states and underside included, so they aren't the material's own. Where a molecule has no bound empty level, its LUMO is a state of its box. The dipole is the whole cell's, and is positive where its positive end is on top.", "in_order": [{"state": "the surface before the step", "is": "a minimum", "lengths_Å": {"Si74–O78": 1.62}, "bonded_neighbours_Å": {"Si74": "F94 1.56, O77 1.61, O78 1.62, O63 1.63", "O78": "Si71 1.61, Si74 1.62"}, "bader_charges_e": {"Si74": 3.37, "O78": -1.68}, "gap_eV": {"r²SCAN+rVV10": 6.5, "HSE06-D3(BJ)": 7.66}, "band_edges_from_the_vacuum_eV": {"r²SCAN+rVV10": {"highest_filled": -8.84, "lowest_empty": -2.35}, "HSE06-D3(BJ)": {"highest_filled": -9.82, "lowest_empty": -2.16}}, "dipole_e_Å": -0.89, "angles_deg": {"Si74–O78–Si71": 155}}, {"state": "the arriving gas", "is": "a molecule of Cl₂", "lengths_Å": {"Cl96–Cl97": 1.99}, "bonded_neighbours_Å": {"Cl96": "Cl97 1.99", "Cl97": "Cl96 1.99"}, "bader_charges_e": {"Cl96": 0.0, "Cl97": 0.0}, "homo_lumo_gap_eV": {"r²SCAN+rVV10": 3.47, "HSE06-D3(BJ)": 4.75}}, {"state": "the adsorbed complex", "is": "a minimum off the path, the lowest that was found with the gas whole, which may lie at another site", "energy_eV": -0.37, "lengths_Å": {"Cl96–Cl97": 1.99, "Cl97–O38": 2.87, "Cl96–Si74": 3.57}, "bonded_neighbours_Å": {"O38": "Si34 1.63, Si45 1.64", "Si74": "F94 1.56, O77 1.61, O78 1.62, O63 1.63", "Cl96": "Cl97 1.99", "Cl97": "Cl96 1.99"}, "bader_charges_e": {"O38": -1.67, "Si74": 3.37, "Cl96": 0.0, "Cl97": 0.01, "sum over the atoms from the gas": 0.0}, "gap_eV": {"r²SCAN+rVV10": 3.49, "HSE06-D3(BJ)": 4.81}, "dipole_e_Å": -0.88}, {"state": "the path's start", "is": "a minimum", "energy_eV": -0.21, "lengths_Å": {"Si74–Cl96": 3.99, "O78–Cl97": 3.67, "Cl96–Cl97": 1.99, "Si74–O78": 1.62}}, {"state": "the saddle", "is": "a saddle", "energy_eV": 2.98, "lengths_Å": {"Si74–Cl96": 2.19, "O78–Cl97": 2.4, "Cl96–Cl97": 2.55, "Si74–O78": 2.08}, "angles_deg": {"Cl97–Cl96–Si74": 88, "O78–Si74–Cl96": 80, "Cl96–Cl97–O78": 67, "Si74–O78–Cl97": 95}, "imaginary_wavenumber_per_cm": 58, "bonded_neighbours_Å": {"Si74": "F94 1.60, O77 1.61, O63 1.63, O78 2.08, Cl96 2.19", "O78": "Si71 1.64, Si74 2.08", "Cl96": "Si74 2.19", "Cl97": "none"}, "bader_charges_e": {"Si74": 3.3, "O78": -1.26, "Cl96": -0.41, "Cl97": 0.05, "sum over the atoms from the gas": -0.36}, "moments_muB": {"cell": 2.0, "Cl97": 1.01, "O78": 0.46, "Cl96": 0.42}, "gap_eV": {"r²SCAN+rVV10": 1.43, "HSE06-D3(BJ)": 2.51}, "dipole_e_Å": -0.69}, {"state": "the path's end", "is": "a minimum", "energy_eV": 0.28, "lengths_Å": {"Si74–Cl96": 2.0, "O78–Cl97": 1.69, "Cl96–Cl97": 6.01, "Si74–O78": 4.49}, "bonded_neighbours_Å": {"Si74": "F94 1.58, O77 1.61, O63 1.61, Cl96 2.00", "O78": "Si71 1.64, Cl97 1.69", "Cl96": "Si74 2.00", "Cl97": "O78 1.69"}, "bader_charges_e": {"Si74": 3.31, "O78": -1.07, "Cl96": -0.76, "Cl97": 0.23, "sum over the atoms from the gas": -0.53}, "gap_eV": {"r²SCAN+rVV10": 4.05, "HSE06-D3(BJ)": 5.51}, "dipole_e_Å": -0.77}]}, "structures": {"about": "Positions in Å of the reacting groups and the atoms that hold them, with the vacuum along +z. The minima and saddles are r²SCAN+rVV10's. The slab is periodic in its plane, so two bonded atoms may be printed a cell apart.", "the path's start": "O63 7.10 2.80 13.48; Si71 10.28 0.71 14.46; Si74 7.39 1.91 14.82; O77 6.20 0.82 14.94; O78 8.75 1.04 14.85; F94 7.31 2.86 16.06; Cl96 8.12 -0.58 17.86; Cl97 9.55 -1.73 17.11", "the saddle": "O63 7.15 2.81 13.47; Si71 10.20 0.68 14.45; Si74 6.95 2.20 14.96; O77 6.10 0.84 15.00; O78 8.61 0.95 14.76; F94 5.87 3.28 15.44; Cl96 7.95 2.59 16.87; Cl97 8.52 0.10 17.00", "the path's end": "O63 6.74 3.13 13.24; Si71 10.77 0.37 14.52; Si74 5.75 2.48 14.34; O77 6.25 1.00 14.74; O78 9.57 0.50 15.64; F94 4.33 2.34 13.67; Cl96 5.61 3.65 15.95; Cl97 9.77 -0.58 16.93"}, "notes_on_the_results": {"doubts": ["This is one patch of 1.5 nm² of one glass, whose sites differ from each other and from other patches'. It has strained small rings, and hollows about 5 Å deep. Its highest filled level lies at its back.", "The total spin changes between the path's start and the saddle. The crossing between the spin states wasn't calculated, and may lie higher or slow the step.", "The total spin changes between the saddle and the path's end. The crossing between the spin states wasn't calculated, and may lie higher or slow the step."]}, "run_times": ["search for the lowest product with the learned potential PET-MAD and D3(BJ), 2 runs (97 atoms): 306 to 443 s each on 16 vCPUs (AMD EPYC, Intel Xeon).", "search for the step's paths with the learned potential PET-MAD and D3(BJ) (97 atoms): 786 s on 16 vCPUs (Intel Xeon).", "starts for a second search with the learned potential PET-MAD and D3(BJ) (97 atoms): 460 s on 8 vCPUs (AMD EPYC).", "searches for saddles and their ends with a learned potential, and not DFT (97 atoms): 61 s on one shared H100.", "r²SCAN+rVV10 relaxation, with the learned potential PET-MAD choosing the steps, 9 runs (95 to 97 atoms): 36 to 112 s each on 16 vCPUs (AMD EPYC, Intel Xeon).", "r²SCAN+rVV10 single point, with a search for lower electronic states, 15 runs (95 to 97 atoms): 43 to 401 s each on 16 vCPUs (AMD EPYC, AMD EPYC 9755, Intel Xeon).", "r²SCAN+rVV10 relaxation of a molecule in the DFT code, with the learned potential PET-MAD choosing the steps (2 atoms): 18 s on 8 vCPUs (AMD EPYC).", "r²SCAN+rVV10 single point of a molecule in the DFT code, with a search for lower electronic states (2 atoms): 18 s on 8 vCPUs (AMD EPYC).", "r²SCAN+rVV10 search for saddles and their ends in the DFT code, with the learned potential PET-MAD choosing the steps, 2 runs (97 atoms): 744 to 1,868 s each on 16 vCPUs (AMD EPYC, Intel Xeon).", "first guesses at the step's saddles with the learned potential PET-MAD and D3(BJ) (97 atoms): 272 s on 16 vCPUs (Intel Xeon).", "relaxations with a learned potential, and not DFT (97 atoms): 31 s on one shared H100.", "checks of the proposed structures with the learned potential PET-MAD and D3(BJ) (97 atoms): 28 s on 8 vCPUs (AMD EPYC).", "rev-vdW-DF2 single point, with a search for lower electronic states, 2 runs (95 to 97 atoms): 44 s each on 16 vCPUs (Intel Xeon).", "RPBE single point, with a search for lower electronic states, 2 runs (95 to 97 atoms): 19 to 25 s each on 16 vCPUs (AMD EPYC).", "HSE06-D3(BJ) single point, with a search for lower electronic states (97 atoms): 181 s on 16 vCPUs (AMD EPYC).", "ωB97M-V single point, with a search for lower electronic states (97 atoms): 512 s on 16 vCPUs (AMD EPYC).", "rev-vdW-DF2 single point of a molecule in the DFT code, with a search for lower electronic states (2 atoms): 14 s on 8 vCPUs (AMD EPYC).", "RPBE single point of a molecule in the DFT code, with a search for lower electronic states (2 atoms): 6 s on 8 vCPUs (AMD EPYC).", "HSE06-D3(BJ) single point of a molecule in the DFT code, with a search for lower electronic states (2 atoms): 15 s on 8 vCPUs (AMD EPYC).", "ωB97M-V single point of a molecule in the DFT code, with a search for lower electronic states (2 atoms): 20 s on 8 vCPUs (AMD EPYC).", "HSE06-D3(BJ) single point, with a search for lower electronic states (95 atoms): 13 s on one H100.", "ωB97M-V single point, with a search for lower electronic states (95 atoms): 23 s on one H100.", "rev-vdW-DF2 single points on 3 structures in the DFT code, with a search for lower electronic states (97 atoms): 203 s on 16 vCPUs (AMD EPYC).", "RPBE single points on 3 structures in the DFT code, with a search for lower electronic states (97 atoms): 247 s on 16 vCPUs (Intel Xeon).", "HSE06-D3(BJ) single points on 3 structures in the DFT code, with a search for lower electronic states (97 atoms): 1,782 s on 16 vCPUs (Intel Xeon).", "ωB97M-V single points on 3 structures in the DFT code, with a search for lower electronic states (97 atoms): 1,770 s on 16 vCPUs (AMD EPYC).", "r²SCAN+rVV10 force constants by finite differences in the DFT code, 4 runs (95 to 97 atoms): 363 to 1,111 s each on 16 vCPUs (AMD EPYC, Intel Xeon).", "r²SCAN+rVV10 force constants by finite differences in the DFT code (2 atoms): 26 s on 8 vCPUs (AMD EPYC).", "single points of a molecule or a capped cluster in HSE06-D3(BJ), ωB97M-V, r²SCAN+rVV10, in a triple-zeta basis, in the DFT code, 6 runs (2 to 13 atoms): 4 to 20 s each on 8 vCPUs (AMD EPYC, AMD EPYC 9755, Intel Xeon).", "CCSD(T) of a molecule or a capped cluster in a triple-zeta basis, with MP2 in a quadruple-zeta one, in the DFT code, 5 runs (11 to 13 atoms): 33 to 114 s each on 16 vCPUs (AMD EPYC 9755, Intel Xeon).", "CCSD(T) of a molecule or a capped cluster in a triple-zeta basis, with MP2 in a quadruple-zeta one, in the DFT code (2 atoms): 7 s on 8 vCPUs (AMD EPYC)."]}